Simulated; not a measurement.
{"formula": "Rb2MoSe3", "space_group": "C2/m", "property": "Bader charges", "method": {"name": "r²SCAN+rVV10, with Bader's analysis of the density", "program": "our DFT code", "known_error": "In our tests on over 100 crystals, our DFT code's and VASP's mean charges of an element differed by 0.01 e in the median, and by about 0.3 e at most, in perchlorates, where our DFT code's match a calculation with all the electrons."}, "notes": ["Sites are numbered by element in the order of the structure's list, and are given only where an element's atoms differ by 0.05 e or more.", "A Bader charge is not an oxidation state: in a salt it's usually smaller, and in an alloy it also counts how the atoms share the space.", "Our own script averages the atoms' charges, and gives any maximum of the density on a bond between two like atoms of a non-metal or metalloid to those atoms.", "The remaining notes are on the crystal's structure and ground state.", "Without a U, the gap in r²SCAN+rVV10 of a compound with moments on an open d shell can be several times too narrow.", "r²SCAN+rVV10 can choose the wrong magnetic order, or give one to a crystal that really has none."], "structure": {"cell": {"a": 13.753, "b": 7.239, "c": 9.952, "beta": 124.51}, "sites": [["Rb", "4i", 0.087, 0, 0.3665], ["Rb", "4i", 0.2996, 0, 0.1839], ["Mo", "4i", 0.3938, 0, 0.8356], ["Se", "4g", 0, 0.231, 0], ["Se", "4i", 0.2001, 0, 0.7746], ["Se", "4i", 0.391, 0, 0.5957]], "relaxed_in": "r²SCAN+rVV10", "starting_structure": "a calculated one from the Open Quantum Materials Database"}, "values": {"mean_charges_e": {"Rb": 0.82, "Mo": 1.11, "Se": -0.91}, "charges_of_unlike_sites_e": {"Se1": -0.81, "Se2": -0.98, "Se3": -0.95}, "mean_basin_volumes_Å3": {"Rb": 29.7, "Mo": 17.9, "Se": 42.2}}, "ground_state": {"method": "r²SCAN+rVV10", "program": "our DFT code", "energy_above_hull_meV_per_atom": 42, "magnetic_order": "antiferromagnetic"}, "run_times": {"this_property": ["Our DFT code, r²SCAN+rVV10 single point with Bader charges (12 atoms, 100 k-points, spin-polarised): 89 s on 16 vCPUs (Intel Xeon)."]}}